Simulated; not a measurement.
{"material": "amorphous Si₆₈Ca₃₂ oxynitride with 54% N", "nominal_atomic_percent": {"Ca": 13.78, "N": 30.75, "O": 26.2, "Si": 29.27}, "how_its_cells_were_made": "The learned potential PET-MAD-S 1.6 cooled 6 melts of about 98 atoms (starting temperature 3600 to 4200 K) at 80 to 93 K/ps, with its pressure corrected to DFT's, to 45% of their starting temperature, and then to 300 K in a few ps. VASP, in r²SCAN+rVV10 without spin, then relaxed each glass's atoms and volume at 0 K. Springs kept the hot anions from pairing. So fast a quench leaves more disorder than a real glass has, and the composition may really crystallise or unmix.", "cell": "Number 5 of 6. One cell's values scatter about the glass's.", "atoms_in_the_cell": {"Ca": 13, "N": 30, "O": 26, "Si": 29}, "structure": {"method": "A learned potential's quench, last relaxed in r²SCAN+rVV10 by our DFT code.", "cubic_cell_side_angstrom": 10.834, "positions_angstrom": {"Ca": [[8.06, 6.34, 5.63], [1.63, 7.53, 4.35], [7.69, 9.55, 5.72], [2.11, 7.91, 9.4], [4.32, 0.93, 1.23], [1.15, 3.86, 4.46], [6.05, 8.44, 2.77], [4.45, 9.4, 6.7], [10.82, 4.39, 7.84], [8.78, 2.13, 10.68], [0.18, 0.26, 2.19], [8.42, 6.24, 1.53], [5.72, 3.17, 5.62]], "N": [[2.22, 5.55, 2.99], [6.6, 5.41, 0.1], [0.04, 8.3, 2.71], [5.51, 1.91, 3.38], [7.99, 7.63, 10.02], [9.83, 4.28, 1.67], [1.77, 2.91, 8.78], [2.74, 0.5, 7.65], [10.41, 8.74, 8.85], [1.61, 4.71, 0.2], [10.69, 0.77, 9.11], [0.23, 10.4, 6.69], [6.02, 9.29, 0.37], [2.44, 9.99, 5.08], [9.5, 10.31, 3.79], [1.98, 7.54, 0.83], [10.25, 2.33, 6.71], [2.14, 5.72, 8.49], [4.06, 5.68, 1.24], [8.48, 10.4, 10.15], [8.51, 0.25, 7.41], [3.52, 6.98, 6.18], [8.17, 7.54, 3.64], [9.6, 3.77, 4.41], [6.26, 9.68, 8.36], [4.16, 4.1, 9.8], [4.48, 10.22, 3.11], [4.12, 2.99, 7.25], [3.78, 9.46, 9.37], [0.31, 2.22, 0.44]], "O": [[1.92, 1.86, 5.86], [5.38, 7.32, 9.32], [7.02, 10.62, 3.48], [7.14, 5.58, 8.29], [10.28, 7.13, 0.19], [7.36, 3.97, 2.77], [8.49, 8.97, 1.55], [9.42, 8.16, 6.32], [9.81, 6.16, 8.47], [7.95, 3.77, 6.61], [8.94, 3.61, 9.11], [8.82, 1.81, 2.47], [4.6, 1.37, 9.48], [2.25, 0.82, 2.74], [5.39, 3.24, 1.1], [6.46, 3.0, 8.68], [4.8, 4.31, 3.46], [1.23, 7.83, 6.96], [8.08, 1.66, 4.96], [5.52, 0.26, 5.59], [0.19, 9.68, 0.36], [5.91, 5.43, 5.63], [5.96, 8.06, 5.6], [2.35, 0.72, 10.36], [4.6, 6.85, 3.74], [1.21, 5.4, 5.98]], "Si": [[5.84, 3.32, 2.67], [0.45, 8.11, 1.12], [5.09, 4.72, 0.28], [0.34, 3.82, 0.83], [6.74, 6.46, 9.64], [1.1, 1.69, 9.86], [10.68, 8.74, 7.11], [4.83, 2.89, 8.77], [7.64, 10.47, 8.61], [9.61, 7.32, 9.5], [5.56, 0.38, 4.0], [5.0, 6.74, 5.44], [7.67, 9.08, 0.17], [3.94, 5.58, 2.94], [3.0, 10.62, 3.68], [10.08, 0.83, 7.42], [8.95, 3.49, 2.9], [2.33, 5.96, 1.26], [1.75, 0.16, 6.24], [9.25, 8.71, 3.11], [5.36, 8.96, 9.66], [9.05, 2.82, 5.69], [7.67, 4.03, 8.25], [3.41, 0.21, 9.18], [8.4, 0.68, 3.67], [2.49, 4.43, 9.47], [2.66, 2.22, 7.33], [2.17, 6.34, 6.92], [10.2, 10.12, 9.82]]}}, "density": {"method": "The volume that VASP's r²SCAN+rVV10 gave after the learned potential's quench.", "known_error": "It was 4% from the measured density (root mean square) in 45 oxide glasses and dense films.", "g_per_cm3": 2.84}, "thermal_conductivity": {"method": "Calculated by the harmonic theory of Allen and Feldman, in r²SCAN+rVV10 without spin, by our plane-wave PAW DFT code. That relaxed the cell's atoms again at its volume, to 0.003 eV/Å, and found its force constants by perturbation theory, at 500 eV and Γ. They were interpolated to 4×4×4 wavevectors, with the long-ranged forces of the Born charges. A mode's diffusivity sums its couplings to the others by the heat flux, and we gave that sum's delta function a Gaussian's standard deviation of 1.5 meV, which is four spacings of the lower half of the modes. The modes have Bose–Einstein statistics, and the structure is frozen at every temperature. Anharmonicity, the long free paths of sound waves, any electrons' heat and a film's interfaces are left out.", "known_error": "It usually reads low, and it failed its check on films. For about 55 bulk oxide glasses at room temperature, it gave a median 0.8 of the measured value, and 0.65 to 1.1 for eight in ten. About a quarter of those were measured as diffusivities, which we multiplied by our own heat capacities. For 19 oxide and nitride films the median was 0.8 too, but that range was 0.5 to 1.6, and it predicted the changes between one laboratory's films no better than assuming none. In–Zn and In–Ga–Zn oxides read 0.45 to 0.75, and no oxide of Hf or Zr could be checked. Other temperatures are nearly unchecked, and the cold values can be much lower still, as Si₃N₄'s was at 100 K.", "cautions": ["Some of these results are doubtful; see the notes after them."], "at_300_k_w_per_m_k": 0.913, "along_x_y_and_z_at_300_k_w_per_m_k": [0.989, 0.928, 0.824], "by_temperature_w_per_m_k": {"100 K": 0.448, "150 K": 0.633, "200 K": 0.759, "250 K": 0.848, "300 K": 0.913, "400 K": 1.0, "500 K": 1.05, "600 K": 1.08}, "notes_on_the_results": {"cautions": ["In this cell, some interpolated modes away from Γ are imaginary, and are left out."]}}, "dielectric_response": {"method": "Perturbation theory in r²SCAN+rVV10 by our DFT code, on a shifted 2×2×2 mesh, with the ions' part from the harmonic modes at Γ. One soft mode can dominate that part in a cell.", "known_error": "These weren't themselves checked against measurements. In 356 oxide cells both constants were a median 2% above those of a method in VASP, whose static constant erred by about 25% against measured oxides. That one was 1.6 to 1.8 times too high for five of nine films with much La or Zr, and only 0.4 to 0.6 of the four highest measured constants, those of Nb₂O₅, SrTa₂O₆, LaLuO₃ and a bismuth borate.", "electronic_dielectric_constant": 3.37, "static_dielectric_constant": 11.3, "mean_born_charges_e": {"Ca": 2.41, "N": -2.27, "O": -1.97, "Si": 3.03}}, "run_times": ["r²SCAN+rVV10 relaxation, perturbation theory with a field and Allen–Feldman sums in our DFT code (98 atoms): 416 s on 16 vCPUs (AMD EPYC)."]}